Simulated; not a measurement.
{"formula": "NiS2", "space_group": "Pa-3", "property": "the elastic constants, and the bulk, shear and Young's moduli", "method": {"name": "small strains, starting from the crystal as relaxed in MS2", "program": "VASP 6.6.1", "run_in": "MS2", "as_run": ["VASP strained the relaxed crystal, in MS2."], "in_general": "The cell is strained slightly along each independent direction, its atoms are relaxed, and the elastic constants are read from the stresses, in the ground state's own method and magnetic order. The moduli are Hill's means for a dense polycrystal at 0 K. They say how a perfect crystal gives at first, and nothing of when it yields or breaks. Our DFT code, VASP or ABINIT gives the forces and stresses, and our own scripts fit the constants to them. Outside our DFT code they also relax the atoms, and they correct VASP's stress for its cutoff."}, "notes": ["VASP strained the relaxed crystal, in MS2."], "structure": {"cell": {"a": 5.692}, "sites": [["Ni", "4a", 0, 0, 0], ["S", "8c", 0.3949, 0.3949, 0.3949]], "relaxed_in": "MS2", "starting_structure": "a measured one from the Crystallography Open Database"}, "values": {"bulk_modulus_in_GPa": 95, "shear_modulus_in_GPa": 71, "Young's_modulus_in_GPa": 170}, "notes_on_the_results": {"notes": ["Elastic constants in GPa (atoms relaxed under strains of about 1%, averaged over magnetic domains): C₁₁ = 195, C₁₂ = 45.1, C₄₄ = 68.4.", "A polycrystal, by Hill's mean: bulk modulus 95.1 GPa, shear modulus 71.0 GPa, Young's modulus 170 GPa, Poisson's ratio 0.20."]}, "run_times": {"this_calculation": ["The learned potential PET-OMat, finite-difference Hessian to precondition DFT's relaxation, 7 runs (24 atoms): 13 to 19 s each on 4 vCPUs (Intel Xeon), summing to 1.7 min.", "VASP, MS2 relaxation in a fixed cell for the elastic constants, 6 runs (24 atoms, 48 k-points, spin-polarised): from 35 min (5 steps) to 81 min (18 steps) on 32 vCPUs, summing to 5.1 h.", "VASP, MS2 relaxation in a fixed cell for the elastic constants (24 atoms, 48 k-points, spin-polarised, 3 steps): 35 min on 16 vCPUs (Intel Xeon).", "Together these used 173 vCPU-hours."]}}